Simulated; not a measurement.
{"material": "amorphous Nb₀.₇Ga₀.₃O₂.₂ on Si", "family": "amorphous insulators on silicon, germanium and other cubic channels", "design": {"channel": "Si", "host": "Nb", "guest": "Ga", "share": 0.3, "nitrogen": 0}, "what": "one cell of amorphous Nb₀.₇Ga₀.₃O₂.₂", "formula": "Ga9Nb21O66", "method": "Quenched from the melt with the learned potential PET-MAD, which also gave the vibrations, and relaxed with its cell in r²SCAN (our DFT code). The gap with vibrations is from one snapshot, so its difference from the gap at rest is noisy. A gap is at Γ. It passes over one filled level for every 20 anions, and up to as many empty ones that are spread over fewer than ten atoms. The number of empty levels that are passed over is 0 in r²SCAN, 0 in HSE06, and in dielectric-dependent PBE0 0 at rest and 1 in the snapshot. So those four gaps may not all end on the same level. With no empty level passed over in each, and the same filled ones, the gaps would be 3.78, 4.84, 5.77 and 5.22 eV. Our DFT code is version 0.2.0, and VASP is version 6.6.1, in our patched build r10. PET-MAD gives forces in two ways, as the gradient of its energy and by a quicker direct prediction, which needn't agree with it. This cell was quenched with the gradient, and the glasses in the method's own check against measurements with the direct forces. The optical permittivity is from r²SCAN in VASP.", "check_against_measurements": {"summary": "This method failed its check, against internal photoemission from one group on 12 channels and photoemission from seven groups on silicon. Between channels, a change in the insulator's conduction edge over the channel's valence edge was 0.68 eV off (root mean square), where 0.5 was allowed and predicting no change gives 0.70. A change of insulator was 0.69 eV off for electrons, against 0.64, and 0.87 for holes, against 0.92. Without silica, both were about twice as far off as predicting no change. Against internal photoemission, the conduction edges of insulators other than silica lay 0.5 eV too low on silicon, on average, and 0.5 eV too high on germanium. Barriers for holes were 0.7 eV too high on average, and Al₂O₃'s and HfO₂'s on silicon 0.9 to 2.3 eV too high. Nine of the alloy channels weren't compared, SiGe among them. The channel's gap, which the barrier for electrons subtracts, is unchecked, as are the density, the permittivity and the bonds.", "properties": {}}, "caveats": ["By our own rule, a cell is partly crystallised if its cations' strongest Bragg peak is over half a perfect crystal's. Glassy ones have 0.15 to 0.4 of it, and some lie between.", "The hybrid's gaps of these glasses can miss those of real films by about 2 eV either way. Silica's is 9.9 eV against a measured 8.9 (Afanas'ev and Stesmans, 2000)."], "quench_ps": 14.1, "partly_crystallised": false, "density_g_cm3": 4.083, "optical_permittivity_zz": 3.743, "gap_ev": {"r2scan": 3.779, "hse06": 4.841, "dielectric_dependent_pbe0": 5.769, "dielectric_dependent_pbe0_with_vibrations": 5.571}, "cations": {"Ga": {"anions_around": 4.667, "median_bond_angstrom": 1.867}, "Nb": {"anions_around": 5.286, "median_bond_angstrom": 1.947}}, "largest_force_left_ev_angstrom": 0.028, "structure_from_learned_potential": {"lattice_angstrom": [[11.406, 0.0, 0.0], [0.0, 11.406, 0.0], [0.0, 0.0, 11.406]], "sites_fractional": [["O", 0.724, 0.1356, 0.6449], ["Ga", 0.7753, 0.1601, 0.4931], ["O", 0.8043, 0.4485, 0.679], ["O", 0.6392, 0.1375, 0.0863], ["Nb", 0.5093, 0.0238, 0.1302], ["O", 0.55, 0.3642, 0.2601], ["O", 0.4901, 0.7285, 0.9177], ["Nb", 0.7859, 0.9511, 0.3004], ["O", 0.8527, 0.7598, 0.7305], ["O", 0.2852, 0.8918, 0.8847], ["O", 0.8841, 0.5603, 0.4645], ["O", 0.5105, 0.9288, 0.0074], ["O", 0.1006, 0.712, 0.3591], ["O", 0.2083, 0.0617, 0.2057], ["Ga", 0.1745, 0.9305, 0.7682], ["Nb", 0.8055, 0.6115, 0.7597], ["O", 0.3274, 0.0264, 0.7183], ["O", 0.5641, 0.5088, 0.066], ["Nb", 0.7174, 0.4816, 0.5057], ["O", 0.0398, 0.9942, 0.8388], ["O", 0.5502, 0.9978, 0.7982], ["O", 0.6602, 0.8677, 0.6201], ["Nb", 0.1403, 0.8398, 0.4904], ["Nb", 0.5971, 0.6736, 0.0311], ["Nb", 0.245, 0.1675, 0.0911], ["O", 0.217, 0.7378, 0.586], ["O", 0.7476, 0.6094, 0.1287], ["O", 0.7988, 0.3315, 0.5024], ["O", 0.6931, 0.621, 0.6044], ["O", 0.4354, 0.1366, 0.291], ["O", 0.931, 0.7669, 0.9696], ["O", 0.1237, 0.6169, 0.0302], ["Nb", 0.663, 0.466, 0.1921], ["Ga", 0.5648, 0.7417, 0.5797], ["O", 0.4411, 0.8, 0.6989], ["Nb", 0.1156, 0.6247, 0.8666], ["O", 0.1142, 0.2506, 0.3719], ["O", 0.8441, 0.1131, 0.2453], ["Nb", 0.0948, 0.1289, 0.476], ["O", 0.1553, 0.4486, 0.8217], ["O", 0.5183, 0.7126, 0.1757], ["O", 0.1393, 0.1804, 0.9673], ["O", 0.3972, 0.1245, 0.049], ["O", 0.3873, 0.6006, 0.364], ["Nb", 0.5092, 0.2496, 0.3831], ["O", 0.269, 0.6411, 0.8138], ["O", 0.7045, 0.6168, 0.8822], ["O", 0.9554, 0.2497, 0.7799], ["Nb", 0.338, 0.1516, 0.6214], ["Nb", 0.9275, 0.6934, 0.3903], ["Nb", 0.7875, 0.1907, 0.1176], ["O", 0.2707, 0.7212, 0.198], ["O", 0.278, 0.4972, 0.5994], ["O", 0.7962, 0.7808, 0.3327], ["O", 0.7775, 0.3554, 0.147], ["Ga", 0.9369, 0.8605, 0.8318], ["Nb", 0.4185, 0.7488, 0.3067], ["O", 0.6948, 0.5273, 0.3465], ["Ga", 0.2273, 0.3529, 0.3164], ["O", 0.8902, 0.902, 0.1703], ["Nb", 0.44, 0.8756, 0.8476], ["Ga", 0.004, 0.1416, 0.8902], ["O", 0.9594, 0.5715, 0.8173], ["O", 0.0716, 0.9909, 0.3987], ["Nb", 0.6922, 0.9918, 0.7166], ["Ga", 0.3111, 0.0126, 0.3251], ["O", 0.1707, 0.2141, 0.6191], ["Ga", 0.4138, 0.496, 0.4867], ["Nb", 0.9169, 0.325, 0.6438], ["Nb", 0.8514, 0.7559, 0.1059], ["O", 0.1633, 0.493, 0.2717], ["O", 0.6395, 0.9697, 0.2425], ["O", 0.5211, 0.7845, 0.4272], ["O", 0.8087, 0.965, 0.8244], ["Nb", 0.1391, 0.6341, 0.2039], ["O", 0.3547, 0.3549, 0.416], ["O", 0.9435, 0.1789, 0.5432], ["Nb", 0.2055, 0.382, 0.6867], ["O", 0.6584, 0.1929, 0.3851], ["O", 0.7029, 0.8032, 0.0442], ["O", 0.0866, 0.7803, 0.8011], ["O", 0.4638, 0.6104, 0.5948], ["Ga", 0.3335, 0.6648, 0.67], ["O", 0.4786, 0.176, 0.5404], ["O", 0.3436, 0.2905, 0.7198], ["O", 0.803, 0.0057, 0.4495], ["O", 0.5652, 0.4135, 0.4996], ["O", 0.0477, 0.4056, 0.6063], ["O", 0.9727, 0.7938, 0.5097], ["O", 0.4145, 0.9241, 0.2271], ["O", 0.2598, 0.3073, 0.1663], ["O", 0.2725, 0.095, 0.4659], ["O", 0.8849, 0.1589, 0.9961], ["O", 0.1306, 0.9585, 0.6115], ["O", 0.9604, 0.6613, 0.2089], ["O", 0.2824, 0.8628, 0.393]]}, "structure_after_r2scan": {"lattice_angstrom": [[11.654, 0.033, -0.159], [0.033, 11.39, 0.19], [-0.159, 0.19, 11.142]], "sites_fractional": [["O", 0.734, 0.136, 0.6403], ["Ga", 0.7848, 0.1618, 0.4863], ["O", 0.8064, 0.4428, 0.682], ["O", 0.6343, 0.1366, 0.0773], ["Nb", 0.5044, 0.0292, 0.1267], ["O", 0.5469, 0.3723, 0.2576], ["O", 0.494, 0.7396, 0.9045], ["Nb", 0.7797, 0.9497, 0.3028], ["O", 0.8534, 0.7507, 0.7225], ["O", 0.2829, 0.8904, 0.868], ["O", 0.8827, 0.568, 0.4809], ["O", 0.4951, 0.9355, 0.002], ["O", 0.1015, 0.7143, 0.3681], ["O", 0.2144, 0.0662, 0.2083], ["Ga", 0.1549, 0.9107, 0.7728], ["Nb", 0.806, 0.6044, 0.7611], ["O", 0.3641, 0.0388, 0.7265], ["O", 0.5648, 0.5139, 0.0562], ["Nb", 0.7142, 0.4806, 0.5082], ["O", 0.0313, 0.9809, 0.8461], ["O", 0.5655, 0.9988, 0.7942], ["O", 0.6564, 0.8642, 0.6133], ["Nb", 0.1453, 0.8426, 0.4879], ["Nb", 0.5963, 0.6815, 0.0197], ["Nb", 0.2429, 0.1746, 0.0902], ["O", 0.2164, 0.7434, 0.5981], ["O", 0.7453, 0.6117, 0.1324], ["O", 0.8022, 0.3335, 0.4978], ["O", 0.687, 0.6165, 0.607], ["O", 0.4397, 0.1387, 0.2898], ["O", 0.9208, 0.7597, 0.9762], ["O", 0.1189, 0.6073, 0.0366], ["Nb", 0.6617, 0.4678, 0.1856], ["Ga", 0.5604, 0.7383, 0.5817], ["O", 0.4387, 0.8061, 0.6906], ["Nb", 0.1143, 0.6084, 0.8698], ["O", 0.1218, 0.2508, 0.3743], ["O", 0.8327, 0.1147, 0.245], ["Nb", 0.1019, 0.1286, 0.4832], ["O", 0.1555, 0.4396, 0.8233], ["O", 0.5138, 0.7121, 0.1677], ["O", 0.1336, 0.1745, 0.9662], ["O", 0.3919, 0.1342, 0.0476], ["O", 0.3894, 0.5972, 0.3617], ["Nb", 0.5138, 0.2525, 0.3804], ["O", 0.2645, 0.6345, 0.8205], ["O", 0.7056, 0.6192, 0.8821], ["O", 0.9596, 0.2407, 0.7756], ["Nb", 0.3522, 0.1597, 0.6209], ["Nb", 0.9297, 0.6971, 0.3999], ["Nb", 0.7802, 0.1903, 0.1084], ["O", 0.2632, 0.725, 0.1993], ["O", 0.2722, 0.4986, 0.5937], ["O", 0.7953, 0.7783, 0.335], ["O", 0.7684, 0.3541, 0.1374], ["Ga", 0.9297, 0.8481, 0.8329], ["Nb", 0.4187, 0.7461, 0.2979], ["O", 0.6975, 0.525, 0.3456], ["Ga", 0.2315, 0.3538, 0.3189], ["O", 0.8801, 0.9062, 0.1713], ["Nb", 0.4369, 0.8955, 0.832], ["Ga", 0.9993, 0.1293, 0.8931], ["O", 0.9578, 0.5621, 0.8247], ["O", 0.08, 0.9949, 0.3986], ["Nb", 0.6967, 0.9883, 0.7063], ["Ga", 0.3187, 0.0142, 0.3302], ["O", 0.1807, 0.2129, 0.6236], ["Ga", 0.4121, 0.495, 0.4932], ["Nb", 0.9205, 0.3246, 0.6392], ["Nb", 0.8433, 0.7565, 0.1133], ["O", 0.1643, 0.4969, 0.2857], ["O", 0.6347, 0.97, 0.2437], ["O", 0.5193, 0.7793, 0.4227], ["O", 0.8085, 0.9547, 0.8206], ["Nb", 0.1359, 0.6368, 0.2106], ["O", 0.359, 0.3513, 0.4213], ["O", 0.9502, 0.1797, 0.5364], ["Nb", 0.2079, 0.3802, 0.6846], ["O", 0.6601, 0.1962, 0.3833], ["O", 0.6976, 0.8098, 0.0426], ["O", 0.0764, 0.767, 0.8052], ["O", 0.4595, 0.6073, 0.6052], ["Ga", 0.3358, 0.6682, 0.6801], ["O", 0.4897, 0.1802, 0.5426], ["O", 0.3515, 0.2993, 0.7161], ["O", 0.8069, 0.0036, 0.4534], ["O", 0.5652, 0.4162, 0.5035], ["O", 0.05, 0.4025, 0.602], ["O", 0.9778, 0.8031, 0.5121], ["O", 0.4141, 0.9264, 0.2278], ["O", 0.2533, 0.3159, 0.1632], ["O", 0.2811, 0.0956, 0.4699], ["O", 0.8794, 0.1549, 0.992], ["O", 0.1388, 0.9637, 0.6156], ["O", 0.9601, 0.6644, 0.2176], ["O", 0.2836, 0.8627, 0.3952]]}, "run_times": ["r²SCAN and HSE06 on the channel's crystal in our DFT code (8 atoms): 26 s on 16 vCPUs (Intel Xeon).", "melt and quench of the insulator on the channel with PET-MAD, 10 runs (219 atoms): 1,063 to 1,536 s each on 16 vCPUs (AMD EPYC).", "r²SCAN relaxation of the stack in our DFT code, 10 runs (219 atoms): 153 to 436 s each on 16 vCPUs (AMD EPYC, Intel Xeon).", "melt, quench and vibrations of the glass with PET-MAD, on its energy's gradient, 6 runs (96 atoms): 2,752 to 3,851 s each on 4 vCPUs (AMD EPYC).", "r²SCAN relaxation of the glass in our DFT code, 6 runs (96 atoms): 265 to 511 s each on 16 vCPUs (AMD EPYC, Intel Xeon).", "levels of the glass in our DFT code, once with HSE06 and twice with dielectric-dependent PBE0, 6 runs (96 atoms): 219 to 390 s each on 16 vCPUs (AMD EPYC, Intel Xeon)."]}